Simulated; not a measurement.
{"formula": "SrIn2SnO6", "space_group": "R3", "property": "relaxed structure and formation energy", "method": {"name": "r²SCAN", "program": "dft", "known_error": "On oxides and halides in our tests, it missed measured formation enthalpies by 0.07 eV per atom and volumes by 1% on average. Its competing phases and elements may have used any of our builds. Put on one zero, their energies agreed within 0.13 meV per atom in nine of ten, but about one magnetic run in fifty ended in another state."}, "notes": ["A learned potential took the relaxation's first steps, and DFT finished it. No distortion of lower symmetry was looked for, except any that an order of spins or orbitals brings, so the crystal may be unstable against one.", "The values with spin–orbit coupling rest on a further run, with no atom moved. All the others leave it out.", "The hull is built from a list of measured and predicted phases of these elements, in the same method. Most of those were relaxed by a learned potential and then loosely by DFT, which in a few left the potential's cell as it was.", "A label such as In1 counts that element's sites, in the structure's order.", "Our list of phases has no other structure of this formula, so none was compared.", "The gap of an oxide of Zn, Cd, In or tetravalent Sn in r²SCAN is often half the real one."], "structure": {"cell": {"a": 5.619, "c": 14.9}, "sites": [["Sr", "3a", 0, 0, 0], ["In", "3a", 0, 0, 0.2226], ["In", "3a", 0, 0, 0.7315], ["Sn", "3a", 0, 0, 0.525], ["O", "9b", 0.0058, 0.3259, 0.1305], ["O", "9b", 0.0906, 0.7219, 0.2876]], "relaxed_in": "r²SCAN", "before_relaxation": {"source": "a calculated one from the Alexandria database", "space_group": "R3", "cell": {"a": 5.692, "c": 15.118}, "sites": [["Sr", "3a", 0, 0, 0], ["In", "3a", 0, 0, 0.2217], ["In", "3a", 0, 0, 0.7301], ["Sn", "3a", 0, 0, 0.5233], ["O", "9b", 0.0068, 0.325, 0.1282], ["O", "9b", 0.0872, 0.7176, 0.2856]]}}, "values": {"formation_energy_eV_per_atom": -2.092, "energy_above_hull_meV_per_atom": 74, "cohesive_energy_eV_per_atom": 4.78, "band_gap_eV": 2.06, "gap_is_direct": false, "least_direct_gap_eV": 2.23, "density_g_per_cm3": 6.5, "volume_Å3_per_atom": 13.58, "magnetic_order": "none", "formation_energy_with_spin_orbit_eV_per_atom": -2.089, "band_gap_with_spin_orbit_eV": 2.06, "least_direct_gap_with_spin_orbit_eV": 2.23, "dimensions_of_bonding": 3, "is_polar": true, "nearest_neighbours_Å": {"Sn–O": 2.09, "In–O": 2.11, "Sr–O": 2.39}, "neighbours": {"Sr": "6 O (3 at 2.39 and 3 at 2.66 Å) [SrO₆ octahedron, uneven bonds, angles 72 to 112°; 3 more O at 3.41 Å]", "In1": "6 O (3 at 2.11 and 3 at 2.28 Å) [InO₆ octahedron, angles 77 to 101°]", "In2": "6 O (3 at 2.16 and 3 at 2.26 Å) [InO₆ octahedron, angles 73 to 101°]", "Sn": "6 O (3 at 2.09 and 3 at 2.10 Å) [SnO₆ octahedron, angles 79 to 102°]", "O1": "1 Sn at 2.09 Å, 2 In at 2.16 and 2.28 Å and 1 Sr at 2.66 Å", "O2": "1 Sn at 2.10 Å, 2 In at 2.11 and 2.26 Å and 1 Sr at 2.39 Å"}, "shortest_distances_of_other_pairs_Å": {"In–Sn": 3.08, "Sr–In": 3.32, "Sr–Sn": 3.87}, "lowest_mixture_of_other_formulas": [{"formula": "In2O3", "space_group": "Ia-3", "share_of_atoms": 0.5, "formation_energy_eV_per_atom": -1.851, "structure_is_from": "the Materials Project"}, {"formula": "SrSnO3", "space_group": "Pnma", "share_of_atoms": 0.5, "formation_energy_eV_per_atom": -2.482, "structure_is_from": "the Materials Project"}], "energy_above_that_mixture_meV_per_atom": 74}, "notes_on_the_results": {"notes": ["Through its 6 O, Sr shares a face with 1 In, edges with 3 In, and corners with 3 In and 6 Sn. Through its 6 O, In1 shares a face with 1 Sr, edges with 3 Sn, and corners with 3 Sr and 6 In (In–O–In 129 to 146°). Through its 6 O, In2 shares a face with 1 Sn, edges with 3 Sr, and corners with 6 In (In–O–In 129 to 146°) and 3 Sn. Through its 6 O, Sn shares a face with 1 In, edges with 3 In, and corners with 6 Sr and 3 In.", "The formation energy is relative to fcc Sr (ferromagnetic in r²SCAN, unlike the real metal; the moments lower that metal by about 8 meV per Sr atom), tetragonal In, grey Sn and O₂ molecules.", "No moments survive from a start with parallel spins.", "The band gap is indirect, from a point near k = (0.39, −0.36, 0.67) to Γ. The least direct gap lies at Γ. Here k is in the reciprocal axes of the conventional cell."]}, "run_times": {"relaxation_and_ground_state": ["The learned potential PET-MAD, first guess at the structure, which DFT may not use (10 atoms): 12 s on 4 vCPUs (AMD EPYC).", "r²SCAN single point, 3 runs (10 atoms): from 9 s (50 k-points) to 23 s (7×7×7 k-mesh) on 4 vCPUs (Intel Xeon), summing to 51 s.", "r²SCAN relaxation (10 atoms, 4×4×4 k-mesh, 6 steps): 18 s on 4 vCPUs (Intel Xeon).", "r²SCAN single point with band energies, 2 runs (10 atoms, 4×4×4 k-mesh): 14 s (bands at 22 k-points) and 27 s (bands at 89 k-points) on 4 vCPUs (Intel Xeon).", "r²SCAN+SOC single point with band energies (10 atoms, 50 k-points, bands at 8 k-points): 31 s on 4 vCPUs (Intel Xeon).", "Together these used 10 vCPU-minutes."]}}